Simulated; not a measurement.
{"title": "Electromigration: the electrons' wind on Ti as it jumps into a vacancy of Al2Ti", "method": "Plane-wave PAW DFT, at 570 eV with a Fermi–Dirac smearing of 0.1 eV and no spin–orbit coupling, in a cell of 120 sites at the cold lattice. r²SCAN relaxed this named jump's ends, from shaken starts, and its path, by a nudged elastic band of five images that also tried three routes to the side, and searched its start and top for lower electronic states. Other routes through the crystal weren't searched here. On a spline through that band, and with no further relaxation, 23 images (half of them by symmetry) gave self-consistent Hamiltonians on 4×4×4 k-points, which the program projected on s, p and d orbitals on 2×2×2. The highest energy is that of a parabola through the top three. The wind is from our own script, and not from that program. It sets each Hamiltonian into the infinite crystal, solves for the scattered waves at the Fermi level (broadened by 0.06 eV) to all orders, fills them as a current would with one relaxation time for all, and sums their work on the atom and its yielding neighbours. Between images it interpolates the Hamiltonians by a cubic, and takes more points of that wherever the force peaks. PBEsol, RPBE and LAK take the same path, scaled to each one's own volume of the crystal, and start from the same spin state. This is a jump in the bulk, whereas atoms in a thin line mostly move along its boundaries and faces. LAK's energies aren't given.", "our tests": "From cells of 64 sites to ones of 108 or 125, r²SCAN's K changed by 1 to 11% for the own atoms of Al, Cu and Mo, by 9 µΩ·cm (over half of a value near zero) for Rh's, and by 40% for Ni in NiAl. From about 100 sites to twice as many, it changed by 7% for that jump and by 4% for one of Al in CuAl2. Twice as many images changed it by 2% or less for Mn in Cu and Nb in Al3Nb, by 3 and 12 µΩ·cm (17% and nearly all, of values near zero) for Ir in IrAl and Rh in RhSi, and by 6 to 48% for Co in Cu, Rh, Ir, W and Co2Si, whose electronic state seems to switch on the way. A band of 11 images changed it by at most 5% in five crooked jumps, and twice the broadening raised Mo's by 11%. On unrelaxed jumps in PBEsol, a rough second route through the program's own linear response gave the force at the top within about 15% in Cu and Al and 35% in Mo. The single relaxation time is untested, and matters most where electrons and holes nearly cancel.", "lab check": "This method missed its lab check. Against 14 firmly measured effective charges times resistivities, nearly all in noble or simple metals, the main method had the wrong sign in 1 (sodium, whose cold cell distorted), and erred by a factor of 1.7 on average, with a wrong sign counted as tenfold. Against 14 less certain ones it had the wrong sign in 4, and the factor was 3.3. In transition metals its sign was wrong in 3 of 4. Most measurements include the direct force, and laboratories differ severalfold. We found none for Ru, Mo, Rh, Ir, W or a compound.", "host": {"formula": "Al2Ti", "structure": "space group Cmmm", "space group": "Cmmm (65)", "a, b and c in r²SCAN, Å": [3.916, 12.078, 3.99]}, "jump": {"sites": "from the Ti site to another", "length, Å": 3.78, "in units of a, b and c": [0.0, -0.31, 0.0], "its path, in r²SCAN": "With its copies this jump leads only among a few sites, so it carries no matter by itself. The path bends 1.5 Å off the straight line."}, "result": {"about": "K is the current's work over the whole jump, divided by the jump's length, the charge e and the current density. It's negative where the atom is pushed along the electrons' flow, towards the anode, and K over the metal's resistivity is the wind's part of this jump's effective charge Z*. The field's direct force isn't in it. An element's measured Z* combines all the jumps that carry it through the crystal, and a solute's also has the flow of vacancies around it.", "the wind's coefficient K, in µΩ·cm, for a current along the jump": {"r²SCAN": 37, "PBEsol": 18, "RPBE": 15, "LAK": 22}, "K with the Fermi level 0.05 eV lower and higher, in r²SCAN": [-2, 29], "direction": "The direction is uncertain, as a value lies within 20 µΩ·cm of zero or changes sign with the Fermi level. K's real sign may be the opposite, since this method often had the wrong sign against the few, uncertain measurements in transition metals. This record's doubts may reach the sign too.", "the size of its mean force at 10 MA/cm², in r²SCAN, eV/µm": 0.037, "the highest energy over the start, with no current, eV": {"r²SCAN": 6.42, "PBEsol": 6.38, "RPBE": 5.85}, "rates": {"about": "The common logarithm of (kT/h) exp(−E/kT), per second, for this jump once the vacancy is there, with the highest energy as E. The prefactor is assumed, so it may be a power of ten or two off. In our tests, larger cells changed such barriers by up to 7%, or by up to about 2.5 powers of ten at 105 °C.", "105 °C": {"r²SCAN": -72.7, "PBEsol": -72.1, "RPBE": -65.1}, "400 °C": {"r²SCAN": -34.9, "PBEsol": -34.6, "RPBE": -30.7}}}, "along the path, in r²SCAN": {"the atom's progress along the jump at each image, Å": [0.03, 0.04, 0.07, 0.12, 0.22, 0.36, 0.54, 0.76, 1.01, 1.29, 1.59, 1.89, 2.19, 2.49, 2.77, 3.02, 3.24, 3.42, 3.57, 3.66, 3.71, 3.74, 3.75], "energy at each image, eV": [0.0, 0.3, 1.01, 1.88, 2.82, 3.77, 4.66, 5.4, 5.97, 6.32, 6.41, 6.4, 6.41, 6.32, 5.97, 5.4, 4.66, 3.77, 2.82, 1.88, 1.01, 0.3, 0.0], "K in each stretch between images, µΩ·cm (none where the atom advances under 0.08 Å, though the work there counts in the whole)": [null, null, null, 1230, 1400, 576, -9, -392, -619, -479, -202, -202, -477, -619, -393, -9, 573, 1400, 1230, null, null, null], "its nearest atoms in r²SCAN, Å": {"at the start": ["2 Al at 2.73", "2 Al at 2.75", "4 Al at 2.79", "1 Al at 2.88", "1 Al at 2.89", "1 Ti at 3.00", "1 Ti at 3.01"], "at the top": ["1 Al at 2.46", "1 Al at 2.52", "1 Al at 2.71", "1 Al at 2.74", "1 Al at 2.79", "1 Al at 2.91"]}, "the whole defect's resistivity, µΩ·cm per at.%": {"by our script, with Ziman's formula, along the jump": {"at the start": 57.0, "at the middle image": 108.0}, "at the start, as a mean over directions": {"by that formula": 52.2, "by the program's own solver, in r²SCAN": 49.8}}}, "doubts": ["Some of these results are doubtful; see the notes after them."], "series": ["The electrons' wind on the host atoms in conductors for wiring"], "structures, in r²SCAN": {"crystal": {"primitive vectors, Å": [[3.9157, 0.0, 0.0], [0.0, 0.0, 3.9897], [1.9578, -6.0389, 0.0]], "atoms, Å": ["Ti 1.9578 -4.1496 0", "Ti 3.9157 -1.8893 0", "Al 1.9578 0 0", "Al 0 0 1.9949", "Al 1.9578 -2.084 1.9949", "Al 3.9157 -3.9549 1.9949"], "supercell, in primitive vectors": [[-1, 0, 2], [-2, -2, -1], [2, -2, 1]]}, "the jump's two sites, Å": [[1.9578, -4.1496, 0.0], [1.9578, -7.9283, 0.0]], "the atom and its nearest at the start, from its first site": ["Ti 0 -0.03 0.001", "Al -1.908 -1.983 0", "Al 1.908 -1.984 0", "Al 0 -1.943 1.97", "Al 0 -1.943 -1.97", "Al 1.947 0.175 1.987", "Al -1.947 0.175 1.987", "Al -1.947 0.175 -1.987", "Al 1.947 0.175 -1.987", "Al 0 2.056 1.993", "Al 0 2.057 -1.993", "Ti -1.954 2.252 0", "Ti 1.955 2.253 -0.001", "Ti 3.912 -0.007 0", "Ti -3.913 -0.007 0.001", "Ti -0.001 0.008 3.992", "Ti -0.001 0.008 -3.992", "Al 0 4.175 0"], "the atom and its nearest at the top, from its first site": ["Ti -0.235 -1.822 1.47", "Al 1.887 -1.894 2.705", "Al -2.141 -1.924 -0.172", "Al 2.032 -1.887 -0.01", "Al -1.986 0.218 1.992", "Al -1.954 -3.963 1.956", "Al -1.923 -1.885 3.836", "Ti 0.121 -0.09 3.922", "Al 1.9 0.358 1.76", "Ti 0.118 -3.68 3.916", "Al 1.879 -4.135 1.74", "Al -0.007 -1.892 -1.773", "Al -3.916 -1.892 1.973", "Al -0.031 2.063 1.958", "Al -0.033 -5.855 1.951", "Al 1.958 -1.889 5.031", "Al -1.961 0.18 -1.964", "Al -1.969 -3.972 -1.974", "Ti -3.996 0.021 -0.017", "Al 4.226 -1.888 1.877"]}, "notes_on_the_results": {"doubts": ["Even the cell's outer half moves by 0.06 Å (rms), so the strain fills the cell. ", "Another atom moves 2.0 Å from its site on the way."]}, "run_times": ["r²SCAN relaxation of the perfect crystal (6 atoms): 32 s on 8 vCPUs (AMD EPYC).", "r²SCAN relaxations and nudged elastic band in the DFT code (119 atoms): 10,721 s on 16 vCPUs (Intel Xeon 6975P-C).", "r²SCAN single points along a jump, with their models in local orbitals, in the DFT code (119 atoms): 6,653 s on 32 vCPUs (Intel Xeon).", "PBEsol stresses of the perfect crystal, for its volume, in the DFT code (6 atoms): 42 s on 8 vCPUs (AMD EPYC).", "PBEsol single points along a jump, with their models in local orbitals, in the DFT code (119 atoms): 2,818 s on 32 vCPUs (AMD EPYC).", "RPBE stresses of the perfect crystal, for its volume, in the DFT code (6 atoms): 44 s on 8 vCPUs (AMD EPYC).", "RPBE single points along a jump, with their models in local orbitals, in the DFT code (119 atoms): 2,858 s on 32 vCPUs (AMD EPYC).", "LAK stresses of the perfect crystal, for its volume, in the DFT code (6 atoms): 41 s on 8 vCPUs (AMD EPYC).", "LAK single points along a jump, with their models in local orbitals, in the DFT code (119 atoms): 5,140 s on 32 vCPUs (Intel Xeon).", "r²SCAN residual resistivity in the DFT code (119 atoms): 230 s on 16 vCPUs (Intel Xeon 6975P-C)."]}